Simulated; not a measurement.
{"material": "amorphous Al₉₄Zr₆ oxynitride with 12% N", "nominal_atomic_percent": {"Al": 38.47, "N": 7.09, "O": 51.98, "Zr": 2.46}, "how_its_cells_were_made": "The learned potential PET-MAD-S 1.6 cooled 6 melts of about 99 atoms (starting temperature 2900 to 3500 K) at 64 to 78 K/ps, with its pressure corrected to DFT's, to 45% of their starting temperature, and then to 300 K in a few ps. VASP, in r²SCAN+rVV10 without spin, then relaxed each glass's atoms and volume at 0 K. Springs kept the hot anions from pairing. So fast a quench leaves more disorder than a real glass has, and the composition may really crystallise or unmix.", "cells": 6, "density": {"method": "The volume that VASP's r²SCAN+rVV10 gave after the learned potential's quench.", "known_error": "It was 4% from the measured density (root mean square) in 45 oxide glasses and dense films.", "g_per_cm3": 3.33}, "thermal_conductivity": {"method": "Calculated by the harmonic theory of Allen and Feldman, in r²SCAN+rVV10 without spin, by our plane-wave PAW DFT code. That relaxed each cell's atoms again at its volume, to 0.003 eV/Å, and found its force constants by perturbation theory, at 500 eV and Γ. They were interpolated to 4×4×4 wavevectors, with the long-ranged forces of the Born charges. A mode's diffusivity sums its couplings to the others by the heat flux, and we gave that sum's delta function a Gaussian's standard deviation of 1.5 to 1.6 meV, which is four spacings of the lower half of the modes. The modes have Bose–Einstein statistics, and the structure is frozen at every temperature. Anharmonicity, the long free paths of sound waves, any electrons' heat and a film's interfaces are left out.", "known_error": "It usually reads low, and it failed its check on films. For about 55 bulk oxide glasses at room temperature, it gave a median 0.8 of the measured value, and 0.65 to 1.1 for eight in ten. About a quarter of those were measured as diffusivities, which we multiplied by our own heat capacities. For 19 oxide and nitride films the median was 0.8 too, but that range was 0.5 to 1.6, and it predicted the changes between one laboratory's films no better than assuming none. In–Zn and In–Ga–Zn oxides read 0.45 to 0.75, and no oxide of Hf or Zr could be checked. Other temperatures are nearly unchecked, and the cold values can be much lower still, as Si₃N₄'s was at 100 K.", "numerical_tests": "In tests on three to fourteen oxide cells each, other k-points, a higher cutoff or HSE06 moved the value at 300 K by under 2%. Twice the atoms moved Al₂O₃'s by 2%, and SiO₂'s by −1 ± 8%. VASP's force constants, with our own sum, agreed within 3% in two cells.", "cautions": ["Some of these results are doubtful; see the notes after them."], "at_300_k_w_per_m_k": 1.44, "its_standard_error_over_the_cells": 0.02, "by_cell_at_300_k_w_per_m_k": {"1": 1.51, "2": 1.45, "3": 1.45, "4": 1.43, "5": 1.42, "6": 1.41}, "thermal_diffusivity_at_300_k_mm2_per_s": 0.59, "by_temperature_w_per_m_k": {"100 K": 0.542, "150 K": 0.866, "200 K": 1.12, "250 K": 1.31, "300 K": 1.44, "400 K": 1.62, "500 K": 1.73, "600 K": 1.79}, "notes_on_the_results": {"cautions": ["In cells 2, 3 and 5, halving or doubling the Gaussian changes the value at 100 K by 10 to 13%."]}}, "minimum_thermal_conductivity": {"method": "Cahill and Pohl's formula, for comparison, with the speeds of sound from Voigt's averages of VASP's r²SCAN+rVV10 elastic constants. For those a learned potential proposed how the ions follow a strain.", "known_error": "For about 75 oxides and nitrides, the value at 300 K was a median 1.0 times the measured one, and 0.7 to 1.6 for eight in ten. Such cells' Young's moduli average about a fifth under the measured ones, so the speeds are probably a tenth low.", "longitudinal_and_transverse_speeds_km_per_s": [8.06, 4.38], "at_300_k_w_per_m_k": 1.4, "at_high_temperature_w_per_m_k": 1.9}, "thermodynamics": {"method": "Our harmonic sums over the same r²SCAN+rVV10 modes of our DFT code, at constant volume.", "known_error": "They weren't checked against measurements. They leave out anharmonicity, expansion, the glass transition and the configurational entropy.", "heat_capacity_j_per_g_k": {"100 K": 0.206, "150 K": 0.369, "200 K": 0.516, "250 K": 0.638, "300 K": 0.734, "400 K": 0.867, "500 K": 0.947, "600 K": 0.997}, "vibrational_entropy_at_300_k_j_per_k_and_mole_of_atoms": 13.2, "zero_point_energy_mev_per_atom": 90.1}, "vibrations": {"method": "Our sums over the same harmonic r²SCAN+rVV10 modes and Allen–Feldman diffusivities of our DFT code, with the cells pooled. A participation ratio is 1 where all atoms share a mode's energy equally.", "known_error": "They weren't checked against measurements. In four cells of various glasses, VASP's wavenumbers agreed within about 5 cm⁻¹ (root mean square). So small a cell describes the lowest band poorly, and overstates a localised mode's participation ratio.", "columns": ["per cent of the modes", "their mean diffusivity in mm²/s", "per cent of the conductivity at 300 K", "their mean participation ratio at Γ", "per cent of the infrared intensity at Γ, by the Born charges of every cell"], "by_wavenumber_per_cm": {"0 to 50": [0.2, 2.314, 1.4, null, 0.0], "50 to 100": [1.9, 1.361, 6.7, 0.24, 0.3], "100 to 150": [4.3, 0.871, 9.4, 0.36, 0.8], "150 to 200": [6.1, 0.728, 10.9, 0.46, 1.2], "200 to 250": [7.1, 0.684, 11.5, 0.48, 2.0], "250 to 300": [7.6, 0.662, 11.4, 0.5, 3.0], "300 to 350": [7.5, 0.641, 10.3, 0.48, 3.9], "350 to 400": [7.0, 0.603, 8.6, 0.49, 4.9], "400 to 450": [6.2, 0.574, 6.7, 0.48, 6.0], "450 to 500": [6.1, 0.526, 5.5, 0.47, 5.6], "500 to 550": [6.2, 0.459, 4.5, 0.45, 7.6], "550 to 600": [6.0, 0.406, 3.5, 0.42, 9.2], "600 to 650": [5.9, 0.344, 2.6, 0.4, 11.4], "650 to 700": [5.8, 0.29, 2.0, 0.35, 12.3], "700 to 750": [5.2, 0.274, 1.5, 0.31, 10.5], "750 to 800": [5.2, 0.255, 1.2, 0.27, 7.6], "800 to 850": [4.5, 0.269, 1.0, 0.26, 6.0], "850 to 900": [3.6, 0.274, 0.7, 0.22, 4.1], "900 to 950": [2.4, 0.262, 0.4, 0.14, 2.0], "950 to 1000": [1.1, 0.185, 0.1, 0.06, 1.1], "1000 to 1050": [0.3, 0.101, 0.0, 0.02, 0.4]}}, "dielectric_response": {"method": "Perturbation theory in r²SCAN+rVV10 by our DFT code, on a shifted 2×2×2 mesh, with the ions' part from the harmonic modes at Γ. One soft mode can dominate that part in a cell, so these are medians over every cell.", "known_error": "These weren't themselves checked against measurements. In 356 oxide cells both constants were a median 2% above those of a method in VASP, whose static constant erred by about 25% against measured oxides. That one was 1.6 to 1.8 times too high for five of nine films with much La or Zr, and only 0.4 to 0.6 of the four highest measured constants, those of Nb₂O₅, SrTa₂O₆, LaLuO₃ and a bismuth borate.", "electronic_dielectric_constant": 3.14, "static_dielectric_constant": 9.47, "mean_born_charges_e": {"Al": 2.75, "N": -2.2, "O": -1.95, "Zr": 4.46}}, "run_times": ["r²SCAN+rVV10 relaxation, perturbation theory with a field and Allen–Feldman sums in our DFT code, 6 runs (98 to 100 atoms): 306 to 414 s each on 16 vCPUs (AMD EPYC)."]}